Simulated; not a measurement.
{"formula": "CaY2HfO6", "space_group": "R3", "property": "band gap", "method": {"name": "HSE06, without phonons or spin–orbit coupling, but for the values that name the coupling", "program": "dft"}, "notes": ["The change that spin–orbit coupling makes to the gap is from HSE06 made self-consistent with it.", "Coordinates of k are in the reciprocal axes of the conventional cell."], "values": {"band_gap_eV": 6.26, "gap_type": "indirect", "valence_top_at": "zone-boundary point k = (0.5, 0, 0.5)", "conduction_bottom_at": "Γ", "least_direct_gap_eV": 6.37, "least_direct_gap_at": "Γ", "band_gap_with_spin_orbit_eV": 6.26, "least_direct_gap_with_spin_orbit_eV": 6.36}, "structure": {"cell": {"a": 5.692, "c": 14.922}, "sites": [["Ca", "3a", 0, 0, 0], ["Y", "3a", 0, 0, 0.2186], ["Y", "3a", 0, 0, 0.7212], ["Hf", "3a", 0, 0, 0.5093], ["O", "9b", 0.0073, 0.3699, 0.7803], ["O", "9b", 0.0584, 0.6732, 0.2733]], "relaxed_in": "r²SCAN", "starting_structure": "a calculated one from the Alexandria database"}, "ground_state": {"method": "r²SCAN", "program": "dft", "energy_above_hull_meV_per_atom": 49, "band_gap_eV": 5.24, "band_gap_with_spin_orbit_eV": 5.24, "magnetic_order": "none"}, "notes_on_the_results": {"on_the_method": {"known_error": "In our tests on 19 crystals other than halides to which it gave over 6 eV, HSE06 missed the measured gap, mostly an edge of absorption, by 0.65 eV on average, and was usually too narrow."}}, "run_times": {"this_property": ["HSE06 single point with band energies, 2 runs (10 atoms): 13 s (3×3×3 k-mesh, bands at 1 k-point) and 24 s (50 k-points, bands at 5 k-points) on 16 vCPUs (AMD EPYC).", "HSE06+SOC single point with band energies (10 atoms, 3×3×3 k-mesh, bands at 1 k-point): 88 s on 16 vCPUs (AMD EPYC).", "Together these used 33 vCPU-minutes."]}}